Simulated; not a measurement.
{"formula": "Li2MnSiO4", "space_group": "Pmn2_1", "property": "a calculation that gave no result", "of": {"calculation": "magnetocrystalline anisotropy", "settings": {"functional": "r2SCAN", "self-consistent": false}}, "method": {"name": "magnetocrystalline anisotropy, for the crystal as relaxed in r²SCAN+U (U = 1.7 eV on Mn)", "program": "dft"}, "notes": ["The remaining notes are on the crystal's structure and ground state.", "In our tests on oxides of divalent Mn or Ni, the gap in r²SCAN with a U was mostly too narrow, by up to 1.8 eV.", "r²SCAN+U can choose the wrong magnetic order, or give one to a crystal that really has none."], "structure": {"cell": {"a": 6.312, "b": 5.343, "c": 4.968}, "sites": [["Li", "4b", 0.2492, 0.1691, 0], ["Mn", "2a", 0, 0.3297, 0.4971], ["Si", "2a", 0, 0.6793, 0.0071], ["O", "2a", 0, 0.3839, 0.913], ["O", "2a", 0, 0.6875, 0.3365], ["O", "4b", 0.2118, 0.8212, 0.8932]], "relaxed_in": "r²SCAN+U (U = 1.7 eV on Mn)", "starting_structure": "a measured one from the Crystallography Open Database"}, "ground_state": {"method": "r²SCAN+U", "program": "dft", "energy_above_hull_meV_per_atom": 0, "magnetic_order": "antiferromagnetic"}, "notes_on_the_results": {"notes": ["The anisotropy is not settled, since the spins' response to spin–orbit coupling comes out unstable. An unstable response may be the method's fault, or the calculated collinear order may be no minimum."]}, "run_times": {"this_calculation": ["r²SCAN single point with force-theorem magnetic anisotropy, stopped by an error, 3 runs (32 atoms, 32 k-points, spin-polarised): 63 to 82 s each on 16 vCPUs (AMD EPYC), summing to 3.5 min."]}}